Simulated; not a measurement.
{"formula": "Li5NpO6", "space_group": "C2/m", "property": "effective masses", "method": {"name": "r²SCAN without spin–orbit coupling or phonons, as the bare bands' conductivity masses, averaged over each edge's carriers at 300 K", "program": "The DFT code and BoltzTraP2 26.3.1"}, "notes": ["A carrier's mass is the harmonic mean over directions.", "The distance to the next band is the least at one k-point, among the states within 0.1 eV of the edge.", "Values are capped at 50 mₑ. A heavier mass is only rough, and the interpolation's noise can make it far too light.", "In reality an actinide's 5f bands are much changed by spin–orbit coupling and by correlation, which are left out, so the figures for any edge that is made of them are only a rough guide.", "Coordinates of k are in the reciprocal axes of the conventional cell.", "The remaining notes are on the crystal's structure and ground state.", "Where empty 5f levels set the gap, that in r²SCAN can be far narrower than a hybrid functional's, and we haven't tested it against measurement.", "With spin–orbit coupling a gap in r²SCAN is usually too narrow, so it needn't be nearer the real one than the gap without."], "caution": "Some of these results are doubtful; see the notes after them.", "structure": {"cell": {"a": 5.183, "b": 9.032, "c": 5.132, "beta": 109.04}, "sites": [["Li", "2a", 0, 0, 0], ["Li", "4g", 0, 0.3145, 0], ["Li", "4h", 0, 0.1675, 0.5], ["Np", "2d", 0, 0.5, 0.5], ["O", "4i", 0.2612, 0, 0.7307], ["O", "8j", 0.2379, 0.3416, 0.7425]], "relaxed_in": "r²SCAN", "starting_structure": "a calculated one from the Alexandria database"}, "values": {"electron_mass_mₑ": "over 50", "electron_masses_by_direction_mₑ": {"at 14° from [10−1]": "over 50", "along b": "over 50", "at 15° from [101]": "over 50"}, "electron_density_of_states_mass_mₑ": 46, "effective_density_of_conduction_states_at_300_K_per_cm3": 7.8e+21, "conduction_bottom_at": "zone-boundary point k = (0, 1, 0.5)", "distance_to_the_next_conduction_band_eV": 0.76, "hole_mass_mₑ": 2.0, "hole_masses_by_direction_mₑ": {"along [10−1]": 1.0, "along b": 3.6, "along [101]": 5.0}, "hole_density_of_states_mass_mₑ": 4.1, "effective_density_of_valence_states_at_300_K_per_cm3": 2.1e+20, "valence_top_at": "near k = (0.4, 0.03, −0.37)", "distance_to_the_next_valence_band_eV": 0.24}, "ground_state": {"method": "r²SCAN", "program": "dft", "energy_above_hull_meV_per_atom": 0, "magnetic_order": "none"}, "notes_on_the_results": {"notes": ["Electrons, whose edge lies at the zone-boundary point k = (0, 1, 0.5): 140 mₑ at 14° from [10−1], 150 along b and 210 at 15° from [101], with a harmonic mean of 160. Their density-of-states mass, with all bands and valleys, is 46.0 mₑ. At the edge's own wavevector, the next band lies 1.07 eV higher. Among the states within 0.1 eV of the edge, that vertical distance falls to about 0.76 eV.", "The gap of these bands, 1.19 eV, is well under HSE06's with spin–orbit coupling, 2.74, so their edges may be other states than the real ones, or have other shapes."], "on_the_method": {"known_error": "We have no test on bands as narrow as its electrons', whose masses depend strongly on the functional, and whose real carriers often hop as small polarons."}}, "run_times": {"this_property": ["r²SCAN single point with band energies, 5 runs (12 atoms, 100 k-points): from 3 s (bands at 150 k-points) to 8 s (bands at 264 k-points) on 16 vCPUs, summing to 27 s.", "r²SCAN single point with band energies (12 atoms, 100 k-points, bands at 1 k-point): 5 s on 4 vCPUs (AMD EPYC).", "BoltzTraP2, band interpolation and Boltzmann transport (12 atoms, 3 bands, 667 irreducible k-points): 12 s on 4 vCPUs (AMD EPYC).", "Together these used 8.3 vCPU-minutes."]}}